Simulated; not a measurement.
{"material": "amorphous Nb₀.₈Hf₀.₂O₂.₄ on Ge", "family": "amorphous insulators on silicon, germanium and other cubic channels", "design": {"channel": "Ge", "host": "Nb", "guest": "Hf", "share": 0.2, "nitrogen": 0}, "what": "one cell of amorphous Nb₀.₈Hf₀.₂O₂.₄", "formula": "Hf6Nb24O72", "method": "Quenched from the melt with the learned potential PET-MAD, which also gave the vibrations, and relaxed with its cell in r²SCAN (our DFT code). The gap with vibrations is from one snapshot, so its difference from the gap at rest is noisy. A gap is at Γ. It passes over one filled level for every 20 anions, and up to as many empty ones that are spread over fewer than ten atoms. Our DFT code is version 0.2.0, and VASP is version 6.6.1, in our patched build r10. PET-MAD gives forces in two ways, as the gradient of its energy and by a quicker direct prediction, which needn't agree with it. This cell was quenched with the gradient, and the glasses in the method's own check against measurements with the direct forces. The optical permittivity is from r²SCAN in VASP.", "check_against_measurements": {"summary": "This method failed its check, against internal photoemission from one group on 12 channels and photoemission from seven groups on silicon. Between channels, a change in the insulator's conduction edge over the channel's valence edge was 0.68 eV off (root mean square), where 0.5 was allowed and predicting no change gives 0.70. A change of insulator was 0.69 eV off for electrons, against 0.64, and 0.87 for holes, against 0.92. Without silica, both were about twice as far off as predicting no change. Against internal photoemission, the conduction edges of insulators other than silica lay 0.5 eV too low on silicon, on average, and 0.5 eV too high on germanium. Barriers for holes were 0.7 eV too high on average, and Al₂O₃'s and HfO₂'s on silicon 0.9 to 2.3 eV too high. Nine of the alloy channels weren't compared, SiGe among them. The channel's gap, which the barrier for electrons subtracts, is unchecked, as are the density, the permittivity and the bonds.", "properties": {}}, "caveats": ["By our own rule, a cell is partly crystallised if its cations' strongest Bragg peak is over half a perfect crystal's. Glassy ones have 0.15 to 0.4 of it, and some lie between.", "The hybrid's gaps of these glasses can miss those of real films by about 2 eV either way. Silica's is 9.9 eV against a measured 8.9 (Afanas'ev and Stesmans, 2000)."], "quench_ps": 13.8, "partly_crystallised": false, "density_g_cm3": 4.767, "optical_permittivity_zz": 4.197, "gap_ev": {"r2scan": 3.362, "hse06": 4.369, "dielectric_dependent_pbe0": 5.029, "dielectric_dependent_pbe0_with_vibrations": 4.766}, "cations": {"Hf": {"anions_around": 5.833, "median_bond_angstrom": 2.091}, "Nb": {"anions_around": 5.292, "median_bond_angstrom": 1.917}}, "largest_force_left_ev_angstrom": 0.054, "structure_from_learned_potential": {"lattice_angstrom": [[11.603, 0.0, 0.0], [0.0, 11.603, 0.0], [0.0, 0.0, 11.603]], "sites_fractional": [["Hf", 0.5478, 0.6849, 0.0926], ["O", 0.5231, 0.7089, 0.5122], ["Nb", 0.5103, 0.3603, 0.1168], ["O", 0.6528, 0.6533, 0.9612], ["Nb", 0.3087, 0.9027, 0.1247], ["O", 0.5555, 0.5093, 0.1251], ["O", 0.7212, 0.0555, 0.1006], ["Nb", 0.8181, 0.5108, 0.5906], ["O", 0.67, 0.9593, 0.3209], ["O", 0.8098, 0.1768, 0.5622], ["O", 0.3652, 0.3795, 0.0482], ["Nb", 0.8474, 0.9479, 0.8178], ["O", 0.3329, 0.2135, 0.8778], ["O", 0.2831, 0.6897, 0.4912], ["O", 0.4625, 0.0888, 0.6286], ["Nb", 0.779, 0.2392, 0.712], ["Nb", 0.0038, 0.8371, 0.0279], ["Nb", 0.9155, 0.8114, 0.5306], ["Hf", 0.8012, 0.2103, 0.1562], ["Hf", 0.382, 0.7452, 0.63], ["O", 0.2595, 0.7569, 0.0986], ["O", 0.4295, 0.3149, 0.259], ["O", 0.4425, 0.5886, 0.693], ["O", 0.6164, 0.6686, 0.2772], ["O", 0.0702, 0.2606, 0.7058], ["O", 0.2803, 0.9043, 0.2872], ["O", 0.1031, 0.3498, 0.9222], ["O", 0.9307, 0.9661, 0.9583], ["O", 0.2803, 0.0611, 0.0668], ["Hf", 0.1239, 0.354, 0.5579], ["O", 0.8994, 0.328, 0.2419], ["O", 0.7096, 0.5394, 0.4701], ["Nb", 0.7473, 0.0758, 0.451], ["Nb", 0.0162, 0.0914, 0.3995], ["O", 0.4731, 0.8541, 0.126], ["O", 0.0659, 0.0898, 0.2474], ["O", 0.8204, 0.7871, 0.4019], ["Nb", 0.2703, 0.703, 0.9263], ["Nb", 0.1091, 0.1242, 0.0922], ["O", 0.8428, 0.1233, 0.3217], ["Nb", 0.5557, 0.5946, 0.4163], ["O", 0.1523, 0.0145, 0.4573], ["O", 0.3875, 0.1115, 0.4038], ["Nb", 0.8923, 0.4488, 0.1374], ["O", 0.0692, 0.8116, 0.497], ["O", 0.6857, 0.8077, 0.1261], ["O", 0.9067, 0.9856, 0.476], ["O", 0.1778, 0.263, 0.1176], ["O", 0.7279, 0.3766, 0.6501], ["Nb", 0.0219, 0.2378, 0.8512], ["O", 0.6754, 0.9816, 0.5742], ["O", 0.9222, 0.7757, 0.1514], ["O", 0.279, 0.7319, 0.7677], ["O", 0.8991, 0.6577, 0.5722], ["O", 0.4921, 0.0659, 0.1939], ["Nb", 0.2003, 0.4242, 0.0533], ["O", 0.9601, 0.178, 0.0496], ["O", 0.6301, 0.2574, 0.1967], ["O", 0.6909, 0.9503, 0.8223], ["Nb", 0.2878, 0.0449, 0.877], ["Nb", 0.2158, 0.8327, 0.4225], ["O", 0.8872, 0.0994, 0.7751], ["O", 0.0494, 0.466, 0.1109], ["O", 0.4694, 0.0507, 0.8519], ["O", 0.8287, 0.5651, 0.2293], ["O", 0.1654, 0.7087, 0.3156], ["O", 0.5575, 0.2794, 0.974], ["O", 0.3033, 0.8925, 0.9342], ["Nb", 0.6211, 0.9579, 0.1726], ["O", 0.4131, 0.589, 0.3274], ["Nb", 0.4879, 0.2193, 0.8456], ["Hf", 0.3012, 0.0797, 0.555], ["O", 0.1747, 0.4636, 0.4257], ["Nb", 0.794, 0.6353, 0.891], ["O", 0.4227, 0.6754, 0.9756], ["Nb", 0.2496, 0.5729, 0.338], ["O", 0.2438, 0.5068, 0.1917], ["O", 0.2516, 0.2388, 0.5551], ["O", 0.1247, 0.1062, 0.9109], ["Nb", 0.4955, 0.1772, 0.3117], ["O", 0.0372, 0.2321, 0.4566], ["O", 0.6216, 0.1738, 0.4189], ["Nb", 0.5687, 0.9925, 0.6997], ["O", 0.8708, 0.3084, 0.828], ["O", 0.79, 0.3509, 0.0566], ["O", 0.951, 0.4296, 0.5706], ["O", 0.8906, 0.871, 0.6813], ["O", 0.7817, 0.5744, 0.7418], ["O", 0.867, 0.778, 0.8939], ["O", 0.4979, 0.8542, 0.7017], ["Hf", 0.787, 0.7256, 0.2495], ["O", 0.4769, 0.3386, 0.734], ["O", 0.2464, 0.4493, 0.6469], ["Nb", 0.4043, 0.4481, 0.6388], ["O", 0.2541, 0.0307, 0.7251], ["O", 0.1002, 0.7471, 0.9403], ["O", 0.2267, 0.5464, 0.9453], ["O", 0.6427, 0.1692, 0.7615], ["O", 0.4795, 0.458, 0.4958], ["O", 0.8797, 0.5481, 0.9834], ["O", 0.3232, 0.892, 0.5362], ["O", 0.1118, 0.9338, 0.097]]}, "structure_after_r2scan": {"lattice_angstrom": [[11.423, 0.029, -0.085], [0.029, 11.771, 0.192], [-0.085, 0.192, 11.539]], "sites_fractional": [["Hf", 0.5502, 0.6857, 0.0985], ["O", 0.5269, 0.7108, 0.5108], ["Nb", 0.5192, 0.3612, 0.113], ["O", 0.6546, 0.6616, 0.9659], ["Nb", 0.3077, 0.898, 0.1251], ["O", 0.5611, 0.5083, 0.1271], ["O", 0.725, 0.0547, 0.1041], ["Nb", 0.8187, 0.5154, 0.5973], ["O", 0.6647, 0.9649, 0.3275], ["O", 0.8086, 0.1778, 0.5593], ["O", 0.3698, 0.3815, 0.041], ["Nb", 0.8494, 0.9515, 0.821], ["O", 0.3326, 0.2105, 0.876], ["O", 0.2858, 0.6882, 0.4914], ["O", 0.4595, 0.0809, 0.6222], ["Nb", 0.7767, 0.2393, 0.7072], ["Nb", 0.0063, 0.8364, 0.032], ["Nb", 0.9134, 0.8163, 0.5362], ["Hf", 0.8057, 0.21, 0.1511], ["Hf", 0.3872, 0.744, 0.63], ["O", 0.2589, 0.7543, 0.1031], ["O", 0.4299, 0.3124, 0.2506], ["O", 0.4408, 0.5836, 0.6941], ["O", 0.6229, 0.6637, 0.2765], ["O", 0.0629, 0.2623, 0.7021], ["O", 0.2813, 0.9002, 0.2885], ["O", 0.108, 0.3504, 0.9171], ["O", 0.9291, 0.9668, 0.9658], ["O", 0.2811, 0.0584, 0.0644], ["Hf", 0.1231, 0.3519, 0.5534], ["O", 0.9073, 0.3187, 0.2408], ["O", 0.7099, 0.5442, 0.4735], ["Nb", 0.7413, 0.0765, 0.4522], ["Nb", 0.011, 0.0948, 0.3961], ["O", 0.4756, 0.8533, 0.1283], ["O", 0.0581, 0.0901, 0.2423], ["O", 0.8235, 0.7894, 0.4014], ["Nb", 0.2689, 0.7048, 0.9261], ["Nb", 0.1136, 0.1231, 0.0897], ["O", 0.8369, 0.1247, 0.3208], ["Nb", 0.5533, 0.5972, 0.4165], ["O", 0.1476, 0.014, 0.4539], ["O", 0.3777, 0.111, 0.3946], ["Nb", 0.8946, 0.4472, 0.144], ["O", 0.0691, 0.81, 0.5037], ["O", 0.6913, 0.8095, 0.1347], ["O", 0.9041, 0.9869, 0.476], ["O", 0.1828, 0.2582, 0.1154], ["O", 0.7262, 0.3775, 0.6464], ["Nb", 0.0198, 0.2408, 0.8514], ["O", 0.6784, 0.9803, 0.5797], ["O", 0.9311, 0.7688, 0.1567], ["O", 0.2821, 0.7339, 0.7669], ["O", 0.8902, 0.666, 0.5853], ["O", 0.4909, 0.0645, 0.1867], ["Nb", 0.2039, 0.4223, 0.0474], ["O", 0.9604, 0.1823, 0.0391], ["O", 0.6316, 0.252, 0.1957], ["O", 0.6909, 0.9519, 0.829], ["Nb", 0.2874, 0.044, 0.8741], ["Nb", 0.2149, 0.8271, 0.4235], ["O", 0.8861, 0.1019, 0.7764], ["O", 0.0522, 0.4568, 0.1099], ["O", 0.4681, 0.0498, 0.8492], ["O", 0.8409, 0.5587, 0.2433], ["O", 0.1586, 0.7076, 0.3163], ["O", 0.561, 0.2789, 0.9706], ["O", 0.3015, 0.8919, 0.9356], ["Nb", 0.6233, 0.9571, 0.1752], ["O", 0.4128, 0.6063, 0.3155], ["Nb", 0.4893, 0.2184, 0.8439], ["Hf", 0.2954, 0.078, 0.5492], ["O", 0.1817, 0.4638, 0.4226], ["Nb", 0.7954, 0.6399, 0.894], ["O", 0.4214, 0.676, 0.9812], ["Nb", 0.2495, 0.5746, 0.3288], ["O", 0.2456, 0.5049, 0.1873], ["O", 0.2518, 0.2369, 0.5552], ["O", 0.1237, 0.1073, 0.9085], ["Nb", 0.4914, 0.1723, 0.3041], ["O", 0.0359, 0.2326, 0.4518], ["O", 0.6126, 0.1733, 0.4214], ["Nb", 0.5676, 0.9899, 0.7022], ["O", 0.865, 0.3068, 0.8277], ["O", 0.7847, 0.3582, 0.0615], ["O", 0.9535, 0.4384, 0.5701], ["O", 0.894, 0.8772, 0.6858], ["O", 0.7813, 0.5654, 0.7527], ["O", 0.8692, 0.7814, 0.8965], ["O", 0.5028, 0.85, 0.705], ["Hf", 0.7958, 0.7182, 0.2546], ["O", 0.4764, 0.3359, 0.7289], ["O", 0.2404, 0.4455, 0.6497], ["Nb", 0.3993, 0.4489, 0.637], ["O", 0.2484, 0.0304, 0.7227], ["O", 0.1006, 0.7527, 0.9389], ["O", 0.222, 0.5502, 0.9433], ["O", 0.6394, 0.1668, 0.7563], ["O", 0.4688, 0.4665, 0.4899], ["O", 0.8801, 0.5558, 0.9944], ["O", 0.3219, 0.889, 0.5371], ["O", 0.1147, 0.9326, 0.1008]]}, "run_times": ["r²SCAN and HSE06 on the channel's crystal in our DFT code (8 atoms): 44 s on 16 vCPUs (Intel Xeon).", "melt and quench of the insulator on the channel with PET-MAD, 10 runs (223 atoms): 582 to 1,349 s each on 16 vCPUs (AMD EPYC, Intel Xeon).", "r²SCAN relaxation of the stack in our DFT code, 10 runs (223 atoms): 328 to 590 s each on 16 vCPUs (AMD EPYC, Intel Xeon).", "melt, quench and vibrations of the glass with PET-MAD, on its energy's gradient, 6 runs (102 atoms): 3,603 to 4,443 s each on 4 vCPUs (AMD EPYC).", "r²SCAN relaxation of the glass in our DFT code, 6 runs (102 atoms): 138 to 469 s each on 16 vCPUs (AMD EPYC, Intel Xeon).", "levels of the glass in our DFT code, once with HSE06 and twice with dielectric-dependent PBE0, 6 runs (102 atoms): 282 to 791 s each on 16 vCPUs (AMD EPYC, Intel Xeon)."]}